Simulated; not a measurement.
{"material": "Si/Si₀.₁₈₇₅Ge₀.₈₁₂₅ on Si₀.₂₁₈₇₅Ge₀.₇₈₁₂₅(001)", "family": "junctions of silicon, germanium and tin", "design": {"substrate": "Si0.21875Ge0.78125", "face": "001", "first": "Si", "second": "Si0.1875Ge0.8125"}, "junction": "Si/Si₀.₁₈₇₅Ge₀.₈₁₂₅ on Si₀.₂₁₈₇₅Ge₀.₇₈₁₂₅(001)", "substrate": "Si0.21875Ge0.78125", "face": "001", "method": "VASP. Each layer is strained to the substrate's lattice and relaxed in r²SCAN+rVV10. Its band edges are HSE06's, plus the shift that spin–orbit coupling gives the valence edge in r²SCAN. A superlattice of the two, relaxed in r²SCAN, lines them up. An alloy's conduction edge is the centre of its lowest unfolded valley. Its valence edge comes from the centre of its cell's three top levels, split again by the standard three-band formula, with its parents' calculated splitting under this strain and the cell's own strength of spin–orbit coupling.", "check_against_measurements": {"summary": "Against 19 measured junctions on (001), the barrier for holes missed by 0.10 eV on average, which passed narrowly. Most were measured by only one laboratory each, 17 have pure silicon as one side, and only three differ in tin, by up to 10%. The four barriers for electrons all join silicon to alloys with at most 35% germanium, so those in germanium-rich or tin alloys are unchecked, as are junctions of germanium with its tin alloys, the (110) face and the gaps.", "properties": {"barrier for holes": {"bar": "met", "least_change_taken_as_resolved": "0.2 eV"}, "barrier for electrons": {"bar": "missed, with only four measured junctions against the six needed, though those were 0.05 eV off on average", "least_change_taken_as_resolved": "0.2 eV"}}}, "limits": "The atoms are at rest and the interfaces abrupt. Each layer is taken as coherent and uniform, whether or not it could be grown so. This method's gaps are mostly too small, by up to about 0.3 eV in cubic III–V compounds, 0.5 in cubic II–VI ones and 0.9 in ZnO, so it can close a narrow gap that is really open. Against the centre of the top levels in cells of 256 atoms, in r²SCAN without spin–orbit coupling, an alloy's valence edge was mostly within 0.04 eV, but up to 0.12 too low in alloys of very unlike anions, whose highest, partly localised level lay up to 0.18 above it. The small cell also mixes the valleys, so the conduction edge can lie 0.3 eV above the cell's lowest level, and is then uncertain by about 0.1.", "definition": "A barrier is the step in energy that a carrier meets in passing from the first layer into the second, as the mean of the superlattice's two interfaces. For electrons it is the second layer's conduction edge less the first's, and for holes the first layer's valence edge less the second's.", "barriers_eV": {"HSE06": {"electrons": 0.765, "holes": -0.362}, "HSE06 with spin–orbit coupling": {"electrons": 0.765, "holes": -0.444}}, "alignment_as_calculated": "of type II, with electrons in the first layer and holes in the second, whose edges lie 0.17 eV apart (within the method's error of touching)", "first_layer": {"material": "Si", "cell": "four atoms", "unstrained_a_by_Vegards_law_A": 5.432, "mean_strain_in_plane_percent": 3.13, "strain_along_growth_axis_percent": -2.4, "mean_tensile_stress_in_plane_GPa": 5.3, "mean_bond_lengths_A": {"Si–Si": 2.383}, "band_gap_eV": {"HSE06": 0.611, "HSE06 with spin–orbit coupling": 0.61}, "HSE06_valleys_above_conduction_edge_eV": {"Δ": [0.51, 0.51, 0.0], "X": [0.64, 0.64, 0.2], "L": [1.12, 1.12, 1.12, 1.12], "Γ": [2.31]}, "r2SCAN_splitting_of_top_two_valence_bands_eV": 0.368, "structure_before_relaxing": {"cell_A": [[3.961, 0.0, 0.0], [0.0, 3.961, 0.0], [0.0, 0.0, 5.277]], "symbols": ["Si", "Si", "Si", "Si"], "positions_A": [[0.0, 0.0, 0.66], [1.981, 0.0, 1.979], [1.981, 1.981, 3.298], [0.0, 1.981, 4.617]]}, "structure_after_relaxing": {"cell_A": [[3.961, 0.0, 0.0], [0.0, 3.961, 0.0], [0.0, 0.0, 5.302]], "symbols": ["Si", "Si", "Si", "Si"], "positions_A": [[-0.0, 0.0, 0.663], [1.981, -0.0, 1.988], [1.981, 1.981, 3.314], [0.0, 1.981, 4.639]]}}, "second_layer": {"material": "Si0.1875Ge0.8125", "cell": "one special quasirandom structure of 32 atoms", "unstrained_a_by_Vegards_law_A": 5.609, "mean_strain_in_plane_percent": -0.12, "strain_along_growth_axis_percent": -0.06, "mean_tensile_stress_in_plane_GPa": -0.1, "mean_bond_lengths_A": {"Ge–Ge": 2.441, "Si–Ge": 2.403, "Si–Si": 2.362}, "band_gap_eV": {"HSE06": 1.013, "HSE06 with spin–orbit coupling": 0.931}, "HSE06_valleys_above_conduction_edge_eV": {"Δ": [0.02, 0.01, 0.0], "L": [0.02, 0.03, 0.03, 0.02], "X": [0.14, 0.13, 0.11], "Γ": [0.48]}, "splitting_of_top_two_valence_bands_from_its_parents_under_this_strain_eV": 0.012, "small_cells_own_highest_level_above_the_valence_edge_eV": -0.0, "structure_before_relaxing": {"cell_A": [[7.922, 0.0, 0.0], [0.0, 7.922, 0.0], [0.0, 0.0, 11.231]], "symbols": ["Ge", "Ge", "Si", "Ge", "Si", "Ge", "Ge", "Ge", "Ge", "Ge", "Ge", "Ge", "Si", "Ge", "Ge", "Ge", "Ge", "Si", "Ge", "Ge", "Ge", "Ge", "Ge", "Ge", "Ge", "Ge", "Si", "Ge", "Ge", "Si", "Ge", "Ge"], "positions_A": [[0.0, 0.0, 0.702], [1.981, 0.0, 2.106], [1.981, 1.981, 3.51], [0.0, 1.981, 4.914], [0.0, 0.0, 6.318], [1.981, 0.0, 7.721], [1.981, 1.981, 9.125], [0.0, 1.981, 10.529], [0.0, 3.961, 0.702], [1.981, 3.961, 2.106], [1.981, 5.942, 3.51], [0.0, 5.942, 4.914], [0.0, 3.961, 6.318], [1.981, 3.961, 7.721], [1.981, 5.942, 9.125], [0.0, 5.942, 10.529], [3.961, 0.0, 0.702], [5.942, 0.0, 2.106], [5.942, 1.981, 3.51], [3.961, 1.981, 4.914], [3.961, 0.0, 6.318], [5.942, 0.0, 7.721], [5.942, 1.981, 9.125], [3.961, 1.981, 10.529], [3.961, 3.961, 0.702], [5.942, 3.961, 2.106], [5.942, 5.942, 3.51], [3.961, 5.942, 4.914], [3.961, 3.961, 6.318], [5.942, 3.961, 7.721], [5.942, 5.942, 9.125], [3.961, 5.942, 10.529]]}, "structure_after_relaxing": {"cell_A": [[7.922, 0.0, 0.0], [0.0, 7.922, 0.0], [0.0, 0.0, 11.211]], "symbols": ["Ge", "Ge", "Si", "Ge", "Si", "Ge", "Ge", "Ge", "Ge", "Ge", "Ge", "Ge", "Si", "Ge", "Ge", "Ge", "Ge", "Si", "Ge", "Ge", "Ge", "Ge", "Ge", "Ge", "Ge", "Ge", "Si", "Ge", "Ge", "Si", "Ge", "Ge"], "positions_A": [[-0.032, -0.001, 0.731], [1.976, 0.026, 2.131], [1.971, 1.984, 3.522], [0.019, 1.982, 4.928], [-0.001, 0.001, 6.293], [1.952, -0.004, 7.678], [1.972, 1.976, 9.104], [-0.014, 1.979, 10.517], [-0.001, 3.96, 0.713], [1.976, 3.934, 2.132], [1.971, 5.938, 3.523], [-0.036, 5.943, 4.929], [-0.029, 3.962, 6.309], [1.953, 3.966, 7.68], [1.973, 5.946, 9.103], [-0.004, 5.942, 10.517], [3.993, -0.001, 0.73], [5.946, -0.026, 2.131], [5.951, 1.954, 3.494], [3.942, 1.983, 4.881], [3.961, 0.001, 6.293], [5.97, 0.005, 7.678], [5.95, 2.008, 9.073], [3.975, 1.979, 10.504], [3.962, 3.96, 0.713], [5.946, 3.988, 2.132], [5.951, 5.968, 3.496], [3.995, 5.942, 4.881], [3.992, 3.962, 6.309], [5.969, 3.958, 7.678], [5.951, 5.915, 9.073], [3.967, 5.942, 10.504]]}}, "superlattice_before_relaxing": {"cell_A": [[7.922, 0.0, 0.0], [0.0, 7.922, 0.0], [0.0, 0.0, 32.722]], "symbols": ["Si", "Si", "Si", "Si", "Si", "Si", "Si", "Si", "Si", "Si", "Si", "Si", "Si", "Si", "Si", "Si", "Si", "Si", "Si", "Si", "Si", "Si", "Si", "Si", "Si", "Si", "Si", "Si", "Si", "Si", "Si", "Si", "Si", "Si", "Si", "Si", "Si", "Si", "Si", "Si", "Si", "Si", "Si", "Si", "Si", "Si", "Si", "Si", "Ge", "Ge", "Si", "Ge", "Si", "Ge", "Ge", "Ge", "Ge", "Ge", "Ge", "Ge", "Si", "Ge", "Ge", "Ge", "Ge", "Si", "Ge", "Ge", "Ge", "Ge", "Ge", "Ge", "Ge", "Ge", "Si", "Ge", "Ge", "Si", "Ge", "Ge", "Ge", "Ge", "Si", "Ge", "Ge", "Ge", "Ge", "Ge", "Ge", "Si", "Ge", "Ge", "Ge", "Ge", "Si", "Ge"], "positions_A": [[7.922, 7.922, 0.663], [1.981, 7.922, 1.988], [1.981, 1.981, 3.314], [7.922, 1.981, 4.639], [7.922, 7.922, 5.964], [1.981, 7.922, 7.29], [1.981, 1.981, 8.615], [7.922, 1.981, 9.941], [7.922, 7.922, 11.266], [1.981, 7.922, 12.591], [1.981, 1.981, 13.917], [7.922, 1.981, 15.242], [7.922, 3.961, 0.663], [1.981, 3.961, 1.988], [1.981, 5.942, 3.314], [7.922, 5.942, 4.639], [7.922, 3.961, 5.964], [1.981, 3.961, 7.29], [1.981, 5.942, 8.615], [7.922, 5.942, 9.941], [7.922, 3.961, 11.266], [1.981, 3.961, 12.591], [1.981, 5.942, 13.917], [7.922, 5.942, 15.242], [3.961, 7.922, 0.663], [5.942, 7.922, 1.988], [5.942, 1.981, 3.314], [3.961, 1.981, 4.639], [3.961, 7.922, 5.964], [5.942, 7.922, 7.29], [5.942, 1.981, 8.615], [3.961, 1.981, 9.941], [3.961, 7.922, 11.266], [5.942, 7.922, 12.591], [5.942, 1.981, 13.917], [3.961, 1.981, 15.242], [3.961, 3.961, 0.663], [5.942, 3.961, 1.988], [5.942, 5.942, 3.314], [3.961, 5.942, 4.639], [3.961, 3.961, 5.964], [5.942, 3.961, 7.29], [5.942, 5.942, 8.615], [3.961, 5.942, 9.941], [3.961, 3.961, 11.266], [5.942, 3.961, 12.591], [5.942, 5.942, 13.917], [3.961, 5.942, 15.242], [7.891, 7.921, 16.636], [1.976, 0.026, 18.036], [1.971, 1.984, 19.427], [0.019, 1.982, 20.833], [7.921, 0.001, 22.198], [1.952, 7.918, 23.583], [1.972, 1.976, 25.009], [7.909, 1.979, 26.422], [7.922, 3.96, 16.618], [1.976, 3.934, 18.037], [1.971, 5.938, 19.428], [7.887, 5.943, 20.834], [7.893, 3.962, 22.214], [1.953, 3.966, 23.585], [1.973, 5.946, 25.008], [7.918, 5.942, 26.422], [3.993, 7.921, 16.635], [5.946, 7.897, 18.036], [5.951, 1.954, 19.4], [3.942, 1.983, 20.786], [3.961, 0.001, 22.198], [5.97, 0.005, 23.583], [5.95, 2.008, 24.978], [3.975, 1.979, 26.409], [3.962, 3.96, 16.618], [5.946, 3.988, 18.037], [5.951, 5.968, 19.401], [3.995, 5.942, 20.786], [3.992, 3.962, 22.214], [5.969, 3.958, 23.583], [5.951, 5.915, 24.978], [3.967, 5.942, 26.409], [7.891, 7.921, 27.847], [1.976, 0.026, 29.248], [1.971, 1.984, 30.639], [0.019, 1.982, 32.045], [7.922, 3.96, 27.829], [1.976, 3.934, 29.248], [1.971, 5.938, 30.639], [7.887, 5.943, 32.045], [3.993, 7.921, 27.846], [5.946, 7.897, 29.247], [5.951, 1.954, 30.611], [3.942, 1.983, 31.997], [3.962, 3.96, 27.829], [5.946, 3.988, 29.248], [5.951, 5.968, 30.612], [3.995, 5.942, 31.997]]}, "superlattice_after_relaxing": {"cell_A": [[7.922, 0.0, 0.0], [0.0, 7.922, 0.0], [0.0, 0.0, 32.722]], "symbols": ["Si", "Si", "Si", "Si", "Si", "Si", "Si", "Si", "Si", "Si", "Si", "Si", "Si", "Si", "Si", "Si", "Si", "Si", "Si", "Si", "Si", "Si", "Si", "Si", "Si", "Si", "Si", "Si", "Si", "Si", "Si", "Si", "Si", "Si", "Si", "Si", "Si", "Si", "Si", "Si", "Si", "Si", "Si", "Si", "Si", "Si", "Si", "Si", "Ge", "Ge", "Si", "Ge", "Si", "Ge", "Ge", "Ge", "Ge", "Ge", "Ge", "Ge", "Si", "Ge", "Ge", "Ge", "Ge", "Si", "Ge", "Ge", "Ge", "Ge", "Ge", "Ge", "Ge", "Ge", "Si", "Ge", "Ge", "Si", "Ge", "Ge", "Ge", "Ge", "Si", "Ge", "Ge", "Ge", "Ge", "Ge", "Ge", "Si", "Ge", "Ge", "Ge", "Ge", "Si", "Ge"], "positions_A": [[7.923, 7.923, 0.689], [1.983, 7.917, 2.001], [1.981, 1.983, 3.316], [7.925, 1.982, 4.646], [7.923, 7.923, 5.969], [1.981, 7.922, 7.294], [1.981, 1.981, 8.618], [7.923, 1.981, 9.944], [7.923, 7.922, 11.267], [1.982, 7.924, 12.59], [1.982, 1.974, 13.927], [7.913, 1.974, 15.231], [7.917, 3.962, 0.677], [1.982, 3.967, 1.99], [1.981, 5.94, 3.325], [7.921, 5.941, 4.646], [7.923, 3.961, 5.971], [1.981, 3.962, 7.295], [1.981, 5.942, 8.618], [7.924, 5.941, 9.944], [7.924, 3.961, 11.271], [1.982, 3.959, 12.601], [1.982, 5.948, 13.918], [7.924, 5.947, 15.23], [3.962, 7.923, 0.686], [5.94, 7.929, 2.003], [5.942, 1.982, 3.329], [3.959, 1.982, 4.646], [3.961, 7.923, 5.97], [5.942, 7.923, 7.294], [5.942, 1.981, 8.619], [3.961, 1.981, 9.943], [3.961, 7.922, 11.265], [5.941, 7.92, 12.589], [5.94, 1.979, 13.909], [3.971, 1.974, 15.239], [3.967, 3.962, 0.675], [5.94, 3.956, 2.001], [5.942, 5.942, 3.319], [3.963, 5.941, 4.646], [3.961, 3.961, 5.971], [5.942, 3.961, 7.294], [5.942, 5.941, 8.619], [3.96, 5.941, 9.943], [3.959, 3.961, 11.269], [5.941, 3.963, 12.591], [5.94, 5.942, 13.918], [3.959, 5.947, 15.239], [7.897, 7.921, 16.612], [1.973, 0.026, 18.03], [1.969, 1.986, 19.416], [0.018, 1.982, 20.824], [7.921, 0.001, 22.19], [1.951, 7.918, 23.578], [1.971, 1.976, 25.007], [7.907, 1.979, 26.424], [7.921, 3.96, 16.584], [1.973, 3.934, 18.019], [1.968, 5.936, 19.417], [7.885, 5.942, 20.824], [7.892, 3.962, 22.208], [1.952, 3.966, 23.581], [1.971, 5.946, 25.007], [7.917, 5.942, 26.424], [3.986, 7.921, 16.625], [5.949, 7.897, 18.018], [5.952, 1.954, 19.385], [3.942, 1.984, 20.774], [3.961, 0.001, 22.188], [5.97, 0.005, 23.577], [5.952, 2.009, 24.973], [3.976, 1.979, 26.405], [3.961, 3.96, 16.597], [5.949, 3.988, 18.018], [5.952, 5.968, 19.386], [3.995, 5.941, 20.774], [3.992, 3.962, 22.207], [5.969, 3.957, 23.577], [5.953, 5.915, 24.973], [3.968, 5.941, 26.405], [7.889, 7.921, 27.852], [1.982, 0.026, 29.243], [1.983, 1.977, 30.639], [0.024, 1.976, 32.032], [7.922, 3.96, 27.836], [1.982, 3.933, 29.253], [1.981, 5.944, 30.639], [7.891, 5.948, 32.032], [3.995, 7.921, 27.842], [5.941, 7.897, 29.253], [5.942, 1.954, 30.619], [3.939, 1.976, 32.031], [3.962, 3.96, 27.826], [5.941, 3.989, 29.253], [5.94, 5.968, 30.621], [3.992, 5.948, 32.031]]}, "run_times": ["r²SCAN+rVV10 relaxation of a strained layer in VASP, 2 runs (4 to 32 atoms): 154 to 9,603 s each on 16 vCPUs (AMD EPYC).", "r²SCAN and HSE06 levels of a strained layer in VASP, 2 runs (4 to 32 atoms): 29 to 3,847 s each on 16 vCPUs (AMD EPYC, Intel Xeon).", "r²SCAN levels of a strained layer, without and with spin–orbit coupling, in VASP, 2 runs (4 to 32 atoms): 34 to 773 s each on 16 vCPUs (AMD EPYC, Intel Xeon).", "r²SCAN relaxation of the superlattice in VASP (96 atoms): 601 s on 60 vCPUs (AMD EPYC)."]}